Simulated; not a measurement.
{"formula": "Cs2Cu2US4", "space_group": "C2/m", "property": "refractive index and optical absorption", "method": {"name": "r²SCAN+rVV10 by independent particles, moved to HSE06's gap, without excitons, local fields, phonons or spin–orbit coupling", "program": "dft", "known_error": "We have no test on magnets, and in our tests on 54 other crystals with direct gaps over 1.2 eV, it missed the refractive index measured below the gap by 3% on average."}, "notes": ["Spin–orbit coupling, which is left out, splits a partly filled f shell, and may change the gap and this spectrum markedly.", "The onsets share the error of HSE06's gap. We have no test on such magnets, and in our tests on four magnetic dioxides of actinides HSE06 missed the measured gap by 0.3 eV on average.", "The remaining notes are on the crystal's structure and ground state.", "A partly filled 5f shell has several states in r²SCAN, and a calculation can end in one that is up to 0.1 eV per atom above the lowest, with another gap and another ranking of the magnetic orders.", "The ground state's moments on uranium are the spins alone, without the orbital moments that spin–orbit coupling brings. The real moments on uranium, and their order, may be quite different, or they may vanish.", "r²SCAN puts the filled 5f levels of uranium too high and the empty ones too low, so the real gap may be much wider than r²SCAN's.", "With spin–orbit coupling a gap in r²SCAN+rVV10 is usually too narrow, so it needn't be nearer the real one than the gap without.", "r²SCAN+rVV10 can choose the wrong magnetic order, or give one to a crystal that really has none."], "caution": "Some of these results are doubtful; see the notes after them.", "values": {"refractive_index_at_long_wavelengths": 2.39, "electronic_permittivity": 5.71, "refractive_index_at_589_nm": 2.78, "refractive_index_at_589_nm_by_polarisation": {"nearly perpendicular to the ab plane": 2.31, "at 4° from a": 2.73, "along b": 3.22}, "birefringence_at_long_wavelengths": 0.289, "birefringence_at_589_nm": 0.905, "abbe_number": null, "onset_of_direct_absorption_at_1_per_μm_eV": 2.13, "onset_above_band_gap_eV": 0.15, "onset_of_direct_absorption_at_10_per_μm_eV": 2.63, "direct_absorption_at_589_nm_per_μm": 0.25, "efficiency_of_an_ideal_solar_cell_0.5_μm_thick_by_direct_absorption_percent": 19.2}, "structure": {"cell": {"a": 14.463, "b": 4.004, "c": 8.055, "beta": 108.22}, "sites": [["Cs", "4i", 0.1404, 0, 0.5599], ["Cu", "4i", 0.3214, 0, 0.0186], ["U", "2a", 0, 0, 0], ["S", "4i", 0.1946, 0, 0.1484], ["S", "4i", 0.4767, 0, 0.2178]], "relaxed_in": "r²SCAN+rVV10", "starting_structure": "a calculated one from the Alexandria database"}, "ground_state": {"method": "r²SCAN+rVV10", "program": "dft", "energy_above_hull_meV_per_atom": 0, "magnetic_order": "antiferromagnetic", "kind_of_order_is_decided_in_this_method": false}, "notes_on_the_results": {"notes": ["Every transition is moved up by 1.33 eV, which makes the least direct gap 1.97 eV, as in HSE06. That is also its band gap.", "The transition across r²SCAN+rVV10's least direct gap is forbidden or nearly so: its Kane energy 2|p|²/m is under 0.01 eV. The first transition at that point whose mean Kane energy is 1 eV or more lies 2.70 eV higher.", "Some polarisation reaches 1 per μm at 2.11 eV, and at 2.64 eV all of them do, a spread of 0.52 eV. The first polarisation lies along b and the last at 11° from a, 90° apart.", "Up to 9 eV, the mean ε₂, smoothed by 0.1 eV, has peaks of 3.3 at 3.5 eV and 4.7 at 5.8 eV.", "Light of 589 nm lies above the direct gap, so the index there is the real part of a complex one, which we haven't tested and which can change fast with the wavelength. The mean index rises by 0.1128 from 656 to 486 nm, for an Abbe number of 15.9, which doesn't count, since the crystal absorbs at or near those wavelengths.", "Sunlight (AM1.5G) offers 15.2 mA/cm² above the band gap of 1.97 eV, of which a film 500 nm thick on a mirror, with no reflection at its front, absorbs 12.5. With only the radiative loss of a perfect absorber with that gap, a film's efficiency would be 19.2%. That is as uncertain as the absorption near the edge.", "The shift exceeds the gap that it corrects, so the strength of the absorption near the edge is uncertain. Where that absorption is strong, the index is uncertain too, even at long wavelengths. In a magnet one shift for all transitions is crude, and those within an ion's own shell, which colour many such crystals, are missing. With uranium, spin–orbit coupling could lower the edge by anything from almost nothing to about 1.2 eV, and no value from this spectrum is corrected for that. If p, d or f levels of uranium form a band edge, spin–orbit coupling mixes them, which can brighten a weak or forbidden transition, though not one that parity forbids, and can shrink the spread between polarisations. r²SCAN+rVV10 misplaces the f levels of uranium, so the transitions from or to them are unreliable.", "The remaining notes are on the crystal's structure and ground state.", "The magnetic order is undecided, since the lowest states are too close to rank with confidence.", "The gap depends on the order: in r²SCAN+rVV10 and on the same k-points, another state, with a net moment of 2.0 μB per formula unit, has a gap that is 0.08 eV narrower."]}, "run_times": {"this_property": ["HSE06 single point with band energies, 2 runs (18 atoms, 18 k-points, bands at 7 k-points, spin-polarised): 7.0 min to 1.9 h each on 16 vCPUs.", "PBEsol+U single point, 2 runs (18 atoms, 6 k-points, spin-polarised): 26 s to 3.3 min each on 4 vCPUs (Intel Xeon).", "PBEsol+U search for the lowest filling of the orbitals (18 atoms, 6 k-points, spin-polarised, light settings): 5.1 min on 4 vCPUs (Intel Xeon).", "r²SCAN+rVV10 single point with independent-particle optics, 2 runs (18 atoms, 100 k-points, spin-polarised): 5.3 min (1 k-point for the optics, 51 empty bands) and 47 min (105 empty bands, k·p interpolation between the k-points) on 16 vCPUs (Intel Xeon).", "Together these used 46 vCPU-hours."]}}